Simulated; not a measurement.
{"formula": "LaAlO3", "space_group": "Pm-3m", "property": "core-level binding energy in X-ray photoemission", "of": {"line": "O 1s"}, "method": {"name": "HSE06 without the valence electrons' spin–orbit coupling, with a core electron taken out of one atom in a supercell of 80 atoms, and the valence electrons relaxed (ΔSCF)", "program": "dft", "known_error": "In our tests without moments, this calculation in HSE06 missed 25 measured lines of B to Ti by 0.45 eV on average, mostly on the low side."}, "notes": ["The hole leaves the supercell charged. The DFT code adds 0.49 eV for its periodic images, with the electrons' permittivity of 4.5 that it gives in r²SCAN.", "Counted from the valence band's top, an energy tells as much of that top as of the atom's charge, and a spectrum that is counted from the Fermi level would lie higher.", "The energies are the calculation's own, with no measured line to set their scale. In the supercell, the DFT code's search for a lower state of the electrons was off. Satellites, vibrations and surfaces are left out.", "The remaining notes are on the crystal's structure and ground state.", "A measured crystal that otherwise matches it is reported with a distortion to a lower symmetry, which the calculated one lacks.", "The gap in r²SCAN is typically 20 to 30% too narrow, by our tests."], "structure": {"cell": {"a": 3.787}, "sites": [["La", "1a", 0, 0, 0], ["Al", "1b", 0.5, 0.5, 0.5], ["O", "3c", 0, 0.5, 0.5]], "relaxed_in": "r²SCAN", "starting_structure": "a calculated one from the Materials Project"}, "values": {"binding_energy_from_the_valence_band_top_eV": 526.72, "counted_from": "the valence band's top"}, "ground_state": {"method": "r²SCAN", "program": "dft", "energy_above_hull_meV_per_atom": 0, "magnetic_order": "none"}, "notes_on_the_results": {"notes": ["The same calculation in plain r²SCAN gives 528.09 eV. Part of that difference is the core's own, and alike in all of the element's crystals."]}, "run_times": {"this_property": ["HSE06 single point (5 atoms, 128 k-points): 6 s on 16 vCPUs (AMD EPYC).", "r²SCAN DFPT permittivity and Born charges with their ground state (5 atoms, 256 k-points, 256-point k-mesh for the density and further k-points of its own for the field's response): 4 s on 4 vCPUs (AMD EPYC).", "pydefect, image-charge correction: 2 s on 4 vCPUs (Intel Xeon).", "HSE06 ΔSCF core-level binding energy from a ground state and a spin-polarised core-hole run (80 atoms, 2×2×2 k-mesh): 15 min on 32 vCPUs (AMD EPYC).", "r²SCAN single point (5 atoms, 128 k-points): 3 s on 4 vCPUs (AMD EPYC).", "r²SCAN ΔSCF core-level binding energy from a ground state and a spin-polarised core-hole run (80 atoms, 2×2×2 k-mesh): 42 s on 16 vCPUs (AMD EPYC).", "Together these used 8.1 vCPU-hours."]}}